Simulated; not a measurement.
{"formula": "Y3GeOS", "space_group": "P2_1/m", "property": "Bader charges", "method": {"name": "r²SCAN, with Bader's analysis of the density", "program": "our DFT code", "known_error": "In our tests on over 100 crystals, our DFT code's and VASP's mean charges of an element differed by 0.01 e in the median, and by about 0.3 e at most, in perchlorates, where our DFT code's match a calculation with all the electrons."}, "notes": ["Sites are numbered by element in the order of the structure's list, and are given only where an element's atoms differ by 0.05 e or more.", "A Bader charge is not an oxidation state: in a salt it's usually smaller, and in an alloy it also counts how the atoms share the space.", "Our own script averages the atoms' charges, and gives any maximum of the density on a bond between two like atoms of a non-metal or metalloid to those atoms.", "Electrons between the atoms, as in an electride, count as an atom's unless the density has a maximum there."], "values": {"mean_charges_e": {"Y": 1.78, "Ge": -2.3, "O": -1.45, "S": -1.59}, "charges_of_unlike_sites_e": {"Y1": 1.64, "Y2": 1.92, "Y3": 1.78}, "mean_basin_volumes_Å3": {"Y": 17.6, "Ge": 39.2, "O": 13.7, "S": 29.4}}, "structure": {"cell": {"a": 8.164, "b": 3.933, "c": 8.581, "beta": 100.99}, "sites": [["Y", "2e", 0.0928, 0.25, 0.3285], ["Y", "2e", 0.3246, 0.25, 0.9903], ["Y", "2e", 0.5999, 0.25, 0.355], ["Ge", "2e", 0.6685, 0.25, 0.7122], ["O", "2e", 0.5975, 0.25, 0.0932], ["S", "2e", 0.1511, 0.25, 0.6591]], "relaxed_in": "r²SCAN", "starting_structure": "a calculated one from the Alexandria database"}, "ground_state": {"method": "r²SCAN", "program": "our DFT code", "energy_above_hull_meV_per_atom": 87, "magnetic_order": "none"}, "run_times": {"this_property": ["Our DFT code, r²SCAN single point with Bader charges (12 atoms, 336 k-points): 14 s on 16 vCPUs (AMD EPYC)."]}}